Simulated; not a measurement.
{"formula": "NdGaO3", "space_group": "Pnma", "property": "the optical frequencies, with the atoms that move in each", "method": {"name": "lattice dynamics at Γ, starting from the crystal as relaxed in PBE+D3", "program": "our DFT code", "run_in": "PBE+D3", "as_run": ["Our DFT code calculated the vibrations at Γ by perturbation theory in PBE+D3, for the relaxed crystal."], "in_general": "The harmonic frequencies at the zone centre of the primitive cell are calculated in the ground state's own method and magnetic order, for a metal or an insulator. They leave out the longitudinal shift, anharmonicity and the rest of the zone, so they can't show that a crystal is stable. Against 15 or more crystals' measurements, r²SCAN's and HSE06's highest frequency was typically 2 or 3% off, more if soft. Our DFT code gives the force constants, or VASP the forces on displaced atoms, from which our own scripts take them. The scripts impose the crystal's symmetry and the acoustic sum rule, and find the modes.", "caveats": ["Our PAW files hold the 4f electrons of Nd in the core, as those of a trivalent ion, so its 4f moments and levels are left out unless a method treats that shell by name."]}, "notes": ["Our DFT code calculated the vibrations at Γ by perturbation theory in PBE+D3, for the relaxed crystal."], "structure": {"cell": {"a": 5.57, "b": 7.754, "c": 5.442}, "sites": [["Nd", "4c", 0.0504, 0.25, 0.4875], ["Ga", "4a", 0, 0, 0], ["O", "4c", 0.4795, 0.25, 0.5853], ["O", "8d", 0.2078, 0.5455, 0.7087]], "relaxed_in": "PBE+D3", "starting_structure": "a measured one from the Crystallography Open Database"}, "values": {"lowest_optical_vibration_at_Γ_in_cm⁻¹": 92, "highest_vibration_at_Γ_without_the_longitudinal_shift_in_cm⁻¹": 657}, "notes_on_the_results": {"notes": ["Optical vibrations at Γ in cm⁻¹, each with the element that has the largest share of its kinetic energy: 92 (86% Nd), 100 (93% Nd), 110 (97% Nd), 114 (75% Nd), 115 (75% Nd), 143 (98% Nd), 146 (90% Nd), 156 (99% Nd), 156 (83% Ga), 161 (75% Ga), 165 (91% Nd), 172 (42% Ga), 175 (39% Ga), 177 (51% Ga), 183 (95% Ga), 211 (99% O), 232 (68% Ga), 233 (86% O), 243 (69% Ga), 246 (99% O), 250 (62% O), 256 (55% Ga), 269 (57% O), 278 (68% O), 280 (78% Ga), 282 (58% Ga), 284 (70% Ga), 291 (100% O), 299 (72% Ga), 313 (66% O), 319 (98% O), 337 (81% O), 339 (86% O), 339 (96% O), 347 (97% O), 354 (90% O), 356 (98% O), 374 (87% O), 376 (100% O), 378 (99% O), 381 (100% O), 420 (90% O), 444 (99% O), 450 (100% O), 455 (97% O), 460 (100% O), 506 (100% O), 513 (89% O), 519 (96% O), 522 (97% O), 538 (96% O), 544 (97% O), 552 (98% O), 569 (98% O), 595 (97% O), 632 (100% O), 657 (100% O). In a polar crystal these are the transverse frequencies.", "Each element's frequency in cm⁻¹, if one of its atoms moved in every primitive cell, all in step, with the other atoms held, as a root mean square over sites and directions: Nd 150, Ga 243 and O 416. The root mean square of all the frequencies at Γ, with the three acoustic ones as zero, is 347 cm⁻¹."]}, "run_times": {"this_calculation": ["Our DFT code, PBE+D3 DFPT Γ-point phonons with their ground state (20 atoms, 36 k-points): 44 s on 16 vCPUs (AMD EPYC)."]}}